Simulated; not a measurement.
{"formula": "Pd6Pt5Sn", "space_group": "Cmmm", "property": "plasma frequency and Fermi velocity", "method": {"name": "r²SCAN", "program": "The DFT code and BoltzTraP2 26.3.1", "known_error": "In our tests on 28 metals, its plasma frequencies missed the measured ones by 13% in the median and were mostly too high, most of all in the magnets Fe and FeSn, at 1.7 and 2.6 times the measured."}, "notes": ["BoltzTraP2 interpolated the bands from 9612 irreducible k-points. The sums over the Fermi surface are at 300 K, without spin–orbit coupling. The plasma frequency is Drude's, unscreened. All electrons are taken to have one mean free path λ, which isn't calculated. Correlations that make electrons heavier are left out."], "values": {"plasma_frequency_eV": 4.91, "rms_fermi_velocity_1e5_m_per_s": 3.56, "resistivity_times_mean_free_path_1e-16_ohm_m2": 8.65, "lowest_plasma_frequency_eV": 4.4, "highest_plasma_frequency_eV": 5.39, "resistivity_times_mean_free_path_along_best_axis_1e-16_ohm_m2": 7.53, "resistivity_times_mean_free_path_along_worst_axis_1e-16_ohm_m2": 9.68}, "structure": {"cell": {"a": 3.955, "b": 11.874, "c": 7.857}, "sites": [["Pd", "4k", 0, 0, 0.2511], ["Pd", "8n", 0, 0.3326, 0.2488], ["Pt", "2b", 0.5, 0, 0], ["Pt", "4i", 0, 0.1651, 0], ["Pt", "4j", 0, 0.1672, 0.5], ["Sn", "2c", 0.5, 0, 0.5]], "relaxed_in": "r²SCAN", "starting_structure": "a calculated one from the Alexandria database"}, "ground_state": {"method": "r²SCAN", "program": "dft", "energy_above_hull_meV_per_atom": 15, "magnetic_order": "none"}, "notes_on_the_results": {"notes": ["The plasma frequency is 5.39 eV along a, 4.89 along b and 4.40 along c, with a root mean square of 4.91. On their own k-mesh, these sums have 1.12 states per eV and atom at the Fermi level.", "The resistivity times λ is 7.53 × 10⁻¹⁶ Ω m² along a, 9.04 along b and 9.68 along c, with a harmonic mean of 8.65."]}, "run_times": {"this_property": ["r²SCAN single point with band energies, 27 runs (12 atoms, 240 k-points): from 9 s (bands at 81 k-points) to 37 s (bands at 695 k-points) on 16 vCPUs, summing to 11 min.", "BoltzTraP2, band interpolation and Boltzmann transport, 4 runs (12 atoms, 11 bands): from 6 s (81 irreducible k-points) to 16 s (1,254 irreducible k-points) on 4 vCPUs (AMD EPYC), summing to 34 s.", "BoltzTraP2, band interpolation and Boltzmann transport, 2 runs (12 atoms, 11 bands): 40 s (3,474 irreducible k-points) and 6.2 min (9,612 irreducible k-points) on 32 vCPUs (AMD EPYC).", "Together these used 6.5 vCPU-hours."]}}